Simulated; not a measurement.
{"formula": "CuZn2Ta2O8", "space_group": "C2/c", "property": "lattice thermal conductivity", "of": {"temperature_K": 300}, "method": {"name": "harmonic phonons by finite displacements in r²SCAN", "program": "Our DFT code for the forces and phonopy 4.13 for the interpolation, with our own scripts for the force constants and sums", "known_error": "In our tests of r²SCAN, 11 of 136 crystals with a measured structure had an imaginary mode, and in 7 crystals whose lowest mode was at 20i to 73i cm⁻¹, VASP's lay within 9 cm⁻¹ of it."}, "notes": ["Wavevectors q are in the reciprocal axes of the conventional cell.", "The values leave out spin–orbit coupling.", "The remaining notes are on the crystal's structure and ground state.", "r²SCAN can choose the wrong magnetic order, or give one to a crystal that really has none."], "caution": "The crystal's structure or ground state is in some doubt; see the notes after the results.", "structure": {"cell": {"a": 19.015, "b": 5.929, "c": 5.16, "beta": 91.93}, "sites": [["Cu", "4e", 0, 0.1441, 0.25], ["Zn", "8f", 0.2207, 0.1535, 0.2393], ["Ta", "8f", 0.1148, 0.3404, 0.73], ["O", "8f", 0.0572, 0.132, 0.5624], ["O", "8f", 0.0706, 0.3859, 0.0617], ["O", "8f", 0.1809, 0.3994, 0.4373], ["O", "8f", 0.1922, 0.1441, 0.8644]], "relaxed_in": "r²SCAN", "starting_structure": "a calculated one from the Materials Project"}, "values": {"conductivity_W_per_m_K": null}, "ground_state": {"method": "r²SCAN", "program": "our DFT code", "energy_above_hull_meV_per_atom": 43, "magnetic_order": "ferromagnetic", "kind_of_order_is_decided_in_this_method": false}, "notes_on_the_results": {"notes": ["No conductivity was calculated, since the Boltzmann equation needs every phonon to be real.", "There are imaginary modes at 1 of the 6 wavevectors that were calculated. The lowest calculated mode is 22i cm⁻¹ at the zone-boundary point q = (1, 0, 0). It has 47% of its kinetic energy on Ta, 29% on O and 24% on Zn, and moves the atoms mostly along b. O moves furthest. So the crystal would probably distort at 0 K, unless zero-point motion prevents it. Heat can make such a structure stable, which harmonic phonons can't show.", "The remaining notes are on the crystal's structure and ground state.", "The magnetic order is undecided, since the lowest states are too close to rank with confidence.", "Without a U, the gap in r²SCAN of a compound with moments on an open d shell can be several times too narrow."]}, "run_times": {"this_property": ["Our DFT code, r²SCAN single point, 179 runs (spin-polarised): from 26 s (26 atoms, 192 k-points) to 8.5 min (52 atoms, 96 k-points) on 16 vCPUs, summing to 10 h.", "Our DFT code, PBEsol+U single point, 2 runs (26 atoms, 36 k-points, spin-polarised): 26 to 32 s each on 4 vCPUs (Intel Xeon).", "Our DFT code, PBEsol+U single point (26 atoms, 128 k-points, spin-polarised): 48 s on 16 vCPUs (Intel Xeon).", "Our DFT code, PBEsol+U search for the lowest filling of the orbitals (26 atoms, 9 k-points, spin-polarised, light settings): 51 s on 4 vCPUs (Intel Xeon).", "Our DFT code, PBEsol+U relaxation (26 atoms, 36 k-points, spin-polarised, 6 steps): 16 s on 16 vCPUs (Intel Xeon).", "Our DFT code, PBEsol+U single point with band energies, 2 runs (26 atoms, 128 k-points, spin-polarised): 24 s (bands at 11 k-points) and 42 s (bands at 75 k-points) on 16 vCPUs (Intel Xeon).", "Our DFT code, PBEsol+U DFPT permittivity and Born charges with their ground state (26 atoms, 48 k-points, further k-points of its own for the field's response, spin-polarised): 74 s on 16 vCPUs (Intel Xeon).", "phonopy, phonon spectrum and thermal properties from given force constants (26 atoms): 14 s on 4 vCPUs (AMD EPYC).", "phonopy, phonon density of states from given force constants (26 atoms): 7 s on 4 vCPUs (AMD EPYC).", "Together these used 164 vCPU-hours."]}}